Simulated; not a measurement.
{"formula": "C7H19Cl2IrOP2", "space_group": "Pc", "property": "relaxed structure and formation energy", "method": {"name": "r²SCAN+rVV10", "program": "dft", "known_error": "On molecular and organic crystals with hydrogen in our tests, none with a Hubbard U, it put 14 formation energies 0.1 eV per atom below their measured enthalpies, and made volumes 5% too small, on average. Its competing phases and elements may have used any of our builds. Put on one zero, their energies agreed within 0.13 meV per atom in nine of ten, but about one magnetic run in fifty ended in another state."}, "notes": ["The values with spin–orbit coupling rest on a further run, with no atom moved. All the others leave it out.", "The hull is built from a list of measured and predicted phases of these elements, in the same method. Most of those were relaxed by a learned potential and then loosely by DFT, which in a few left the potential's cell as it was.", "In our tests the cohesive energies of 22 transition metals missed by 0.4 eV per atom on average, and a compound carries its elements' errors in proportion.", "The formation energy leaves out zero-point energy, which matters with so much hydrogen.", "The cohesive energy is relative to free atoms, and not to free molecules.", "An organic compound can lie far above the hull and still keep, since its bonds change only over high barriers.", "The groups are judged by their atoms' distances, and leave out bonds to metals.", "A label such as H1 counts that element's sites, in the structure's order.", "Our list of phases has no other structure of this formula, so none was compared.", "In a crystal of molecules, the gap in r²SCAN+rVV10 was typically 35 to 45% narrower than by G₀W₀ in our tests.", "With spin–orbit coupling a gap in r²SCAN+rVV10 is usually too narrow, so it needn't be nearer the real one than the gap without."], "structure": {"cell": {"a": 6.319, "b": 13.048, "c": 9.786, "beta": 120.27}, "sites": [["Ir", "2a", -0.0017, 0.2441, 0.0008], ["H", "2a", 0.0281, 0.3489, 0.5759], ["H", "2a", 0.0454, 0.0521, 0.7445], ["H", "2a", 0.0447, 0.4762, 0.2569], ["H", "2a", 0.0423, 0.4924, 0.4362], ["H", "2a", 0.1735, 0.1718, 0.974], ["H", "2a", 0.2332, 0.1006, 0.4714], ["H", "2a", 0.2008, 0.2328, 0.4221], ["H", "2a", 0.2515, 0.0106, 0.6816], ["H", "2a", 0.2544, 0.2782, 0.7428], ["H", "2a", 0.298, 0.4623, 0.923], ["H", "2a", 0.4189, 0.1574, 0.4041], ["H", "2a", 0.5265, 0.3144, 0.6093], ["H", "2a", 0.5724, 0.1116, 0.069], ["H", "2a", 0.5626, 0.4289, 0.7173], ["H", "2a", 0.6276, 0.4296, 0.5597], ["H", "2a", 0.6923, 0.1989, 0.2284], ["H", "2a", 0.7277, 0.0627, 0.2662], ["H", "2a", 0.9342, 0.0264, 0.5406], ["H", "2a", 0.9587, 0.2249, 0.6184], ["C", "2a", 0.0594, 0.2957, 0.6705], ["C", "2a", 0.0658, 0.0031, 0.6614], ["C", "2a", 0.1001, 0.4733, 0.8584], ["C", "2a", 0.2366, 0.1571, 0.3906], ["C", "2a", 0.2606, 0.3157, 0.15], ["C", "2a", 0.6341, 0.3842, 0.6553], ["C", "2a", 0.722, 0.1248, 0.1895], ["P", "2a", 0.0067, 0.1289, 0.1877], ["P", "2a", 0.9493, 0.3508, 0.7929], ["O", "2a", 0.4256, 0.3597, 0.2477], ["Cl", "2a", 0.6665, 0.1404, 0.8052], ["Cl", "2a", 0.6983, 0.3556, 0.0257]], "relaxed_in": "r²SCAN+rVV10", "before_relaxation": {"source": "a calculated one from the Open Quantum Materials Database", "space_group": "Pc", "cell": {"a": 6.468, "b": 13.169, "c": 10.102, "beta": 122.04}, "sites": [["Ir", "2a", 0, 0.2436, 0], ["H", "2a", 0.0122, 0.3479, 0.5813], ["H", "2a", 0.0424, 0.0545, 0.7284], ["H", "2a", 0.0522, 0.4794, 0.2623], ["H", "2a", 0.0583, 0.4936, 0.4405], ["H", "2a", 0.1696, 0.171, 0.9719], ["H", "2a", 0.2293, 0.0949, 0.4587], ["H", "2a", 0.2318, 0.2261, 0.4145], ["H", "2a", 0.2349, 0.0142, 0.6603], ["H", "2a", 0.2419, 0.277, 0.747], ["H", "2a", 0.3043, 0.4561, 0.9265], ["H", "2a", 0.4279, 0.1387, 0.3982], ["H", "2a", 0.5169, 0.3188, 0.6273], ["H", "2a", 0.5744, 0.1206, 0.0612], ["H", "2a", 0.5764, 0.4397, 0.7203], ["H", "2a", 0.6171, 0.4231, 0.5589], ["H", "2a", 0.7187, 0.1924, 0.2366], ["H", "2a", 0.7314, 0.0549, 0.245], ["H", "2a", 0.9125, 0.0257, 0.5256], ["H", "2a", 0.9436, 0.2245, 0.623], ["C", "2a", 0.0465, 0.2948, 0.6748], ["C", "2a", 0.0551, 0.005, 0.6454], ["C", "2a", 0.1072, 0.4705, 0.8626], ["C", "2a", 0.2472, 0.1482, 0.3819], ["C", "2a", 0.269, 0.3126, 0.1513], ["C", "2a", 0.6322, 0.3866, 0.6614], ["C", "2a", 0.7313, 0.1228, 0.1817], ["P", "2a", 0.0097, 0.1261, 0.1793], ["P", "2a", 0.9473, 0.3506, 0.7963], ["O", "2a", 0.4398, 0.3551, 0.2505], ["Cl", "2a", 0.6631, 0.1425, 0.8023], ["Cl", "2a", 0.71, 0.3557, 0.0266]]}}, "values": {"formation_energy_eV_per_atom": -0.376, "energy_above_hull_meV_per_atom": 44, "cohesive_energy_eV_per_atom": 4.08, "band_gap_eV": 4.29, "gap_is_direct": false, "least_direct_gap_eV": 4.31, "density_g_per_cm3": 2.12, "volume_Å3_per_atom": 10.89, "magnetic_order": "none", "formation_energy_with_spin_orbit_eV_per_atom": -0.375, "band_gap_with_spin_orbit_eV": 4.14, "least_direct_gap_with_spin_orbit_eV": 4.15, "covalent_groups_of_non_metals_per_formula_unit": {"C3H9P": 2, "CO": 1}, "dimensions_of_bonding": 0, "is_polar": true, "nearest_neighbours_Å": {"H–C": 1.09, "C–O": 1.15, "Ir–H": 1.57, "C–P": 1.81, "Ir–Cl": 2.42}, "neighbours": {"Ir": "1 H at 1.57 Å, 1 C at 1.82 Å, 2 P at 2.35 Å and 2 Cl at 2.42 and 2.50 Å [IrHCP₂Cl₂ octahedron, uneven bonds, angles 86 to 93°]", "H1, H2, H3, H4, H6, H7, H8, H9, H10, H11, H12, H13, H14, H15, H16, H17, H18 and H19": "1 C at 1.09 Å", "H5": "1 Ir at 1.57 Å", "C1, C2, C3, C4, C6 and C7": "3 H at 1.09 Å and 1 P at 1.81 Å", "C5": "1 O at 1.15 Å and 1 Ir at 1.82 Å (O–C–Ir 178°)", "P1 and P2": "3 C at 1.81 Å and 1 Ir at 2.35 Å", "O": "1 C at 1.15 Å", "Cl1 and Cl2": "1 Ir at 2.42 to 2.50 Å"}, "lowest_mixture_of_other_formulas": [{"formula": "CH4", "space_group": "I-43m", "share_of_atoms": 0.469, "formation_energy_eV_per_atom": -0.258, "structure_is_from": "the Materials Project"}, {"formula": "C4H12PCl", "space_group": "P6_3mc", "share_of_atoms": 0.188, "formation_energy_eV_per_atom": -0.318, "structure_is_by_analogy": true}, {"formula": "(H3O)Cl", "space_group": "R3m", "share_of_atoms": 0.156, "formation_energy_eV_per_atom": -0.969, "structure_is_from": "the Materials Project"}, {"formula": "C", "share_of_atoms": 0.083}, {"formula": "IrP2", "space_group": "P2_1/c", "share_of_atoms": 0.062, "formation_energy_eV_per_atom": -0.826, "structure_is_from": "the Materials Project"}, {"formula": "IrPCl2", "space_group": "P3m1", "share_of_atoms": 0.042, "formation_energy_eV_per_atom": -0.892, "structure_is_from": "Alexandria"}], "energy_above_that_mixture_meV_per_atom": 44}, "measured": ["Measured at 173 K: a = 6.472 Å, b = 13.156 Å, c = 10.097 Å and β = 122.34° (Acta Crystallographica E, 2004; COD 2203181). The relaxed volume is 4.1% smaller. In the measured cell, the relaxed fractional coordinates put every atom but H within 0.17 Å of its measured place, and every H within 0.33 Å. A measured place of H is often rough, above all where it was found with X-rays, which hardly see H and put it too near the atom that it is bonded to. One C atom's nearest O in the measured crystal lies at 1.12 Å, and in the relaxed one those two lie 1.15 Å apart. Either the calculation or the measurement may be at fault, since published coordinates are often much less sure than the cell."], "notes_on_the_results": {"notes": ["DFT reaches this structure both by itself and after a learned potential has taken the relaxation's first steps. No distortion of lower symmetry was looked for, except any that an order of spins or orbitals brings, so the crystal may be unstable against one.", "The strongest bonds, judged by their lengths, form separate IrH₁₉C₇P₂OCl₂ groups, and the shortest contact between those is H–H at 2.22 Å. Between atoms other than H it is O–Cl at 3.39 Å.", "The formation energy is relative to fcc Ir, H₂ molecules, graphite, black P (measured enthalpies usually start from red P or else from white P, which lies higher), O₂ molecules and Cl₂ molecules.", "No moments survive from a start with parallel spins.", "The band gap is indirect, from a point near k = (0.21, 0.5, 0.33) to a point near k = (0.01, 0.02, 0.29). The least direct gap lies at a point near k = (0.06, 0.02, 0.31). Here k is in the reciprocal axes of the conventional cell."]}, "run_times": {"relaxation_and_ground_state": ["The learned potential PET-MAD, first guess at the structure, which DFT may not use (64 atoms): 42 s on 4 vCPUs (AMD EPYC).", "r²SCAN+rVV10 single point, 3 runs (64 atoms, 12 k-points): from 23 s to 35 s (spin-polarised) on 16 vCPUs (Intel Xeon), summing to 89 s.", "r²SCAN+rVV10 relaxation, 4 runs (64 atoms): from 18 s (20 k-points, 2 steps) to 69 s (60 k-points, 2 steps) on 16 vCPUs (Intel Xeon), summing to 3.1 min.", "r²SCAN+rVV10 single point with band energies, 3 runs (64 atoms, 20 k-points): from 31 s (bands at 17 k-points) to 82 s (bands at 70 k-points) on 16 vCPUs (Intel Xeon), summing to 3.0 min.", "r²SCAN+rVV10+SOC single point with band energies, 2 runs (64 atoms, 12 k-points): 54 s (with a search for the band edges over many further k-points) and 1.7 min (bands at 16 k-points) on 16 vCPUs (Intel Xeon).", "Together these used 2.8 vCPU-hours."]}}